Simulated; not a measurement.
{"formula": "AgGaS2", "space_group": "I-42d", "property": "sound speeds, the Debye temperature, and rough estimates of the thermal conductivity", "method": {"name": "Christoffel's equation for sound, starting from the crystal as relaxed in PBEsol", "program": "dft", "run_in": "PBEsol", "by_quantity": ["Debye temperature, longitudinal speed of sound, transverse speed of sound: PBEsol, from the elastic constants"], "in_general": "The elastic constants, from strained cells in the ground state's own method, give the speeds and the Debye temperature. Cahill's model gives the conductivity of a glass, and Slack's formula a rough one for the crystal, with no scattering calculated and the anharmonicity guessed from Poisson's ratio. In our test on 51 measured crystals, with r²SCAN's elastic constants, Slack's was typically off by a factor of 2.6, either way. The ground state's own program gives the stresses. Our own scripts fit the elastic constants to them, and apply the published formulas."}, "values": {"longitudinal_sound_speed_of_a_polycrystal_in_km/s": 4.61, "shear_sound_speed_of_a_polycrystal_in_km/s": 2.14, "Debye_mean_of_the_sound_speeds_in_km/s": 2.39, "highest_sound_speed_in_any_direction_in_km/s": 4.91, "lowest_sound_speed_in_any_direction_in_km/s": 1.68, "acoustic_impedance_of_a_polycrystal_in_MRayl": 22.1, "Debye_temperature_from_the_elastic_constants_in_K": 258, "least_lattice_thermal_conductivity_at_300_K_by_Cahill's_model_in_W/(m_K)": 0.61, "lattice_thermal_conductivity_at_300_K_by_Slack's_formula_in_W/(m_K)": 1.4}, "structure": {"cell": {"a": 5.653, "c": 10.493}, "sites": [["Ag", "4a", 0, 0, 0], ["Ga", "4b", 0, 0, 0.5], ["S", "8d", 0.2816, 0.25, 0.125]], "relaxed_in": "PBEsol", "starting_structure": "a measured one from the Crystallography Open Database"}, "notes_on_the_results": {"notes": ["Sound, from the elastic constants by the DFT code's PBEsol: in a polycrystal 4.61 km/s lengthwise and 2.14 in shear, from a bulk modulus of 72.4 GPa, a shear modulus of 21.9 GPa and a density of 4.79 g/cm³. Its acoustic impedance is 22.1 MRayl.", "The three waves' speeds in km/s are 4.43, 2.73 and 2.38 along a; 4.22, 2.38 and 2.38 along c. Over all directions they range from 1.68 to 4.91.", "Debye temperature: 258 K, from a mean speed of 2.39 km/s, which is over the single crystal's directions and weights the slowest waves most.", "Cahill's model gives 0.61 W/(m K) at 300 K for the conductivity that its lattice would have as a glass, which is roughly the least that it could have.", "Slack's formula gives 1.4 W/(m K) at 300 K, for 8 atoms in the primitive cell and a Grüneisen parameter of 2.24, which is only guessed from Poisson's ratio, 0.36. No scattering of phonons was calculated."]}, "run_times": {"this_calculation": ["PBEsol relaxation in a fixed cell for the elastic constants, 4 runs (8 atoms, 392 k-points): from 29 s (5 steps) to 92 s (7 steps) on 16 vCPUs (Intel Xeon), summing to 3.2 min.", "PBEsol relaxation in a fixed cell for the elastic constants (8 atoms, 392 k-points, 3 steps): 32 s on 4 vCPUs (Intel Xeon).", "PBEsol single point for the elastic constants (8 atoms, 392 k-points): 9 s on 4 vCPUs (Intel Xeon).", "Together these used 54 vCPU-minutes."]}}